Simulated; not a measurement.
{"formula": "K2CrRh2S6", "space_group": "C2/m", "property": "relaxed structure and formation energy", "method": {"name": "r²SCAN", "program": "dft", "known_error": "On magnetic metals in our tests, it missed measured formation enthalpies by 0.08 eV per atom and volumes by 2% on average. Its competing phases and elements may have used any of our builds. Put on one zero, their energies agreed within 0.13 meV per atom in nine of ten, but about one magnetic run in fifty ended in another state."}, "notes": ["A learned potential took the relaxation's first steps, and DFT finished it. No distortion of lower symmetry was looked for, except any that an order of spins or orbitals brings, so the crystal may be unstable against one.", "The hull is built from a list of measured and predicted phases of these elements, in the same method. Most of those were relaxed by a learned potential and then loosely by DFT, which in a few left the potential's cell as it was.", "In our tests the cohesive energies of 22 transition metals missed by 0.4 eV per atom on average, and a compound carries its elements' errors in proportion.", "The states at the Fermi level are averaged over about 0.1 eV.", "A label such as S1 counts that element's sites, in the structure's order.", "Our list of phases has no other structure of this formula, so none was compared.", "Without a U, r²SCAN can turn an insulating sulfide or selenide with moments into a metal, as r²SCAN did GaV₄S₈ in our tests, though most such metals had no gap in HSE06 either.", "r²SCAN can give a metal moments that are too large, or that the real one lacks, and can choose the wrong order."], "structure": {"cell": {"a": 6.081, "b": 10.745, "c": 7.549, "beta": 105.95}, "sites": [["K", "4g", 0, 0.1652, 0], ["Cr", "2c", 0, 0, 0.5], ["Rh", "4h", 0, 0.335, 0.5], ["S", "4i", 0.284, 0, 0.3256], ["S", "8j", 0.2242, 0.1688, 0.6714]], "relaxed_in": "r²SCAN", "before_relaxation": {"source": "a calculated one from the Alexandria database", "space_group": "C2/m", "cell": {"a": 6.196, "b": 10.766, "c": 7.496, "beta": 106.25}, "sites": [["K", "4g", 0, 0.1671, 0], ["Cr", "2c", 0, 0, 0.5], ["Rh", "4h", 0, 0.3328, 0.5], ["S", "4i", 0.2769, 0, 0.3296], ["S", "8j", 0.2243, 0.1658, 0.6699]]}}, "values": {"formation_energy_eV_per_atom": -0.929, "energy_above_hull_meV_per_atom": 35, "cohesive_energy_eV_per_atom": 4.0, "band_gap_eV": 0.0, "states_at_fermi_level_per_eV_per_atom": 0.5, "unenhanced_sommerfeld_coefficient_mJ_per_K2_per_mol_of_atoms": 1.19, "density_g_per_cm3": 3.7, "volume_Å3_per_atom": 21.56, "magnetic_order": "ferromagnetic", "kind_of_order_is_decided_in_this_method": true, "net_moment_μB_per_formula_unit": 2.02, "dimensions_of_bonding": 3, "is_polar": false, "nearest_neighbours_Å": {"Rh–S": 2.38, "Cr–S": 2.42, "K–S": 3.14}, "neighbours": {"K": "6 S at 3.14 Å", "Cr": "6 S (4 at 2.42 and 2 at 2.44 Å) [CrS₆ octahedron, angles 83 to 97°]", "Rh": "6 S (4 at 2.38 and 2 at 2.40 Å) [RhS₆ octahedron, angles 84 to 96°]", "S1": "2 Rh at 2.38 Å, 1 Cr at 2.44 Å and 2 K at 3.14 Å", "S2": "2 Rh at 2.38 and 2.40 Å, 1 Cr at 2.42 Å and 2 K at 3.14 Å"}, "shortest_distances_of_other_pairs_Å": {"Cr–Rh": 3.52, "K–K": 3.54, "Rh–Rh": 3.55}, "lowest_mixture_of_other_formulas": [{"formula": "KRh4S8", "space_group": "C2/m", "share_of_atoms": 0.394, "formation_energy_eV_per_atom": -0.701, "structure_is_by_analogy": true}, {"formula": "KCrS2", "space_group": "R-3m", "share_of_atoms": 0.364, "formation_energy_eV_per_atom": -1.262, "structure_is_from": "the Materials Project"}, {"formula": "KRhS2", "space_group": "R-3m", "share_of_atoms": 0.242, "formation_energy_eV_per_atom": -0.945, "structure_is_from": "Alexandria"}], "energy_above_that_mixture_meV_per_atom": 35}, "notes_on_the_results": {"notes": ["Through its 6 S, Cr shares edges with 6 Rh. Through its 6 S, Rh shares edges with 3 Cr and 3 Rh. That count leaves out K.", "The formation energy is relative to bcc K, antiferromagnetic bcc Cr, fcc Rh and orthorhombic S₈.", "Its Fermi level lies about 0.3 eV below a gap of about 1.5 eV, with 1 hole between them for every 11 atoms."]}, "run_times": {"relaxation_and_ground_state": ["The learned potential PET-OMat, first guess at the structure, which DFT may not use (11 atoms): 8 s on 4 vCPUs (AMD EPYC).", "r²SCAN single point, 2 runs (11 atoms): 15 s (45 k-points, spin-polarised) and 18 s (180 k-points, light settings) on 4 vCPUs (Intel Xeon).", "r²SCAN single point, 12 runs (spin-polarised): from 7 s (11 atoms, 180 k-points, light settings) to 71 s (44 atoms, 96 k-points) on 16 vCPUs, summing to 4.5 min.", "r²SCAN relaxation, 2 runs (spin-polarised): 28 s (11 atoms, 180 k-points, 8 steps) and 2.7 min (44 atoms, 40 k-points, 6 steps) on 16 vCPUs (Intel Xeon).", "r²SCAN single point with band energies, 2 runs (11 atoms, 384 k-points, spin-polarised): 24 s (bands at 26 k-points) and 29 s (bands at 300 k-points) on 16 vCPUs (Intel Xeon).", "Together these used 2.3 vCPU-hours."]}}